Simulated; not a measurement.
{"formula": "LaMn2B6", "space_group": "Immm", "property": "relaxed structure and formation energy", "method": {"name": "r²SCAN", "program": "dft", "known_error": "On magnetic metals in our tests, it missed measured formation enthalpies by 0.08 eV per atom and volumes by 2% on average. Its competing phases and elements may have used any of our builds. Put on one zero, their energies agreed within 0.13 meV per atom in nine of ten, but about one magnetic run in fifty ended in another state."}, "notes": ["A learned potential took the relaxation's first steps, and DFT finished it. No distortion of lower symmetry was looked for, except any that an order of spins or orbitals brings, so the crystal may be unstable against one.", "The hull is built from a list of measured and predicted phases of these elements, in the same method. Most of those were relaxed by a learned potential and then loosely by DFT, which in a few left the potential's cell as it was.", "In our tests the cohesive energies of 22 transition metals missed by 0.4 eV per atom on average, and a compound carries its elements' errors in proportion.", "The states at the Fermi level are averaged over about 0.1 eV.", "A label such as B1 counts that element's sites, in the structure's order.", "Our list of phases has no other structure of this formula, so none was compared.", "r²SCAN can give a metal moments that are too large, or that the real one lacks, and can choose the wrong order."], "structure": {"cell": {"a": 3.137, "b": 6.652, "c": 8.338}, "sites": [["La", "2a", 0, 0, 0], ["Mn", "4j", 0.5, 0, 0.3436], ["B", "4h", 0, 0.1363, 0.5], ["B", "8l", 0, 0.2308, 0.3018]], "relaxed_in": "r²SCAN", "before_relaxation": {"source": "a calculated one, made by putting other elements into a structure from the Materials Project or the Crystallography Open Database and relaxing it with the learned potential PET-OMat", "space_group": "Immm", "cell": {"a": 3.12, "b": 6.521, "c": 8.318}, "sites": [["La", "2a", 0, 0, 0], ["Mn", "4j", 0.5, 0, 0.3441], ["B", "4h", 0, 0.1361, 0.5], ["B", "8l", 0, 0.2325, 0.3021]]}}, "values": {"formation_energy_eV_per_atom": -0.524, "energy_above_hull_meV_per_atom": 30, "cohesive_energy_eV_per_atom": 5.81, "band_gap_eV": 0.0, "states_at_fermi_level_per_eV_per_atom": 0.25, "unenhanced_sommerfeld_coefficient_mJ_per_K2_per_mol_of_atoms": 0.58, "density_g_per_cm3": 5.99, "volume_Å3_per_atom": 9.67, "magnetic_order": "antiferromagnetic", "kind_of_order_is_decided_in_this_method": true, "net_moment_μB_per_formula_unit": 0.0, "dimensions_of_bonding": 3, "is_polar": false, "nearest_neighbours_Å": {"B–B": 1.77, "Mn–B": 2.16, "La–B": 2.88}, "neighbours": {"La": "16 B (4 at 2.88, 8 at 2.90 and 4 at 2.95 Å), 2 La at 3.14 Å and 4 Mn at 3.27 Å", "Mn": "10 B (2 at 2.16, 4 at 2.22 and 4 at 2.23 Å), 1 Mn at 2.61 Å and 2 La at 3.27 Å [2 more Mn at 3.14 Å]", "B1": "3 B (2 at 1.77 and 1 at 1.81 Å), 4 Mn at 2.23 Å and 2 La at 2.88 Å", "B2": "3 B (1 at 1.77 and 2 at 1.81 Å), 3 Mn (1 at 2.16 and 2 at 2.22 Å) and 3 La (2 at 2.90 and 1 at 2.95 Å)"}, "lowest_mixture_of_other_formulas": [{"formula": "LaB4", "space_group": "P4/mbm", "share_of_atoms": 0.556, "formation_energy_eV_per_atom": -0.623, "structure_is_from": "the Materials Project"}, {"formula": "MnB", "space_group": "Pnma", "share_of_atoms": 0.444, "formation_energy_eV_per_atom": -0.468, "structure_is_from": "the Materials Project"}], "energy_above_that_mixture_meV_per_atom": 30}, "notes_on_the_results": {"notes": ["The formation energy is relative to double hcp La, antiferromagnetic δ-Mn (lower in r²SCAN than its usual form) and α-rhombohedral B.", "The relaxed crystal is itself among the listed phases, one from Alexandria.", "Its electrons could fill whole bands, but these overlap the next by at least 0.72 eV."]}, "run_times": {"relaxation_and_ground_state": ["r²SCAN single point, 8 runs (9 atoms): from 8 s (135 k-points, spin-polarised) to 19 s (640 k-points, spin-polarised, light settings) on 4 vCPUs (AMD EPYC), summing to 1.9 min.", "r²SCAN single point, 13 runs (spin-polarised): from 7 s (18 atoms, 216 k-points, light settings) to 12 s (18 atoms, 520 k-points) on 16 vCPUs (AMD EPYC), summing to 2.1 min.", "r²SCAN relaxation, 4 runs (spin-polarised): from 9 s (9 atoms, 540 k-points, 7 steps) to 19 s (18 atoms, 240 k-points, 7 steps) on 16 vCPUs (AMD EPYC), summing to 59 s.", "r²SCAN single point with band energies, 4 runs (18 atoms, 520 k-points, spin-polarised): from 14 s (bands at 23 k-points) to 39 s (bands at 713 k-points) on 16 vCPUs (AMD EPYC), summing to 90 s.", "Together these used 81 vCPU-minutes."]}}